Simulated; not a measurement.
{"formula": "Sr2CrRuO6", "space_group": "C2/m", "property": "Mössbauer parameters", "of": {"nucleus": "99Ru"}, "method": {"name": "r²SCAN", "program": "dft", "known_error": "In our tests its isomer shifts missed 11 measured ones by 0.06 mm/s on average, of a range of 1.9."}, "notes": ["The parameters are for atoms at rest. Velocities are for the γ ray of 89.4 keV. They are calculated without the U, on the structure and in the magnetic order that r²SCAN+U gave. The coupling is eQVzz, for the excited level's tabulated quadrupole moment Q of +231 mb (Stone, IAEA, INDC(NDS)-0833, 2021).", "The hyperfine field rests on the calculated magnetic order, leaves out its orbital and dipolar parts, which can be as large, and isn't given as a value. In our tests on two oxides, with parallel spins, it was 0.9 and 2.9 times the measured one.", "The isomer shift is against Ru metal, from the density at the nucleus by a straight line that is fitted to the measured shifts of 11 sites. Four of those are complex ions, which we calculated in salts of our own choice. We haven't compared this nucleus's calculated couplings with measured ones.", "The gradients are those of the magnetic state, whose order, uneven filling of the orbitals or slight distortion can give a site a gradient or an asymmetry that the structure's symmetry forbids.", "The gradient at Ru depends on how its open d shell is filled, which spin–orbit coupling, left out here, can change. In our tests on four salts of Fe with nearly degenerate d orbitals, the splittings were mostly 1.6 to 3 times too large.", "The remaining notes are on the crystal's structure and ground state.", "r²SCAN+U can choose the wrong magnetic order, or give one to a crystal that really has none."], "caution": "The crystal's structure or ground state is in some doubt; see the notes after the results.", "structure": {"cell": {"a": 9.524, "b": 5.493, "c": 5.522, "beta": 125.43}, "sites": [["Sr", "4i", 0.2501, 0, 0.7492], ["Cr", "2a", 0, 0, 0], ["Ru", "2d", 0, 0.5, 0.5], ["O", "4i", 0.2508, 0, 0.2141], ["O", "8j", 0.0189, 0.2507, 0.2698]], "relaxed_in": "r²SCAN+U (U = 1 eV on Cr)", "starting_structure": "a calculated one from the Alexandria database"}, "values": {"sites": {"Ru": {"isomer_shift_mm_per_s": -0.01, "quadrupole_coupling_mm_per_s": -0.02, "Vzz_1e21_V_per_m2": -0.2, "asymmetry": 0.46, "Vzz_axis": "towards a neighbouring O", "contact_hyperfine_field_T": null}}}, "ground_state": {"method": "r²SCAN+U", "program": "dft", "energy_above_hull_meV_per_atom": 0, "magnetic_order": "ferrimagnetic"}, "notes_on_the_results": {"notes": ["At Ru the calculation gives a contact hyperfine field of size 39.5 T.", "By Löwdin's projections, Ru's d orbitals hold 6.04 electrons, and dxy + dx²−y² − (dxz + dyz)/2 − dz² is 0.00, with z along the axis of Vzz. These counts move charge from anions to cations, so they compare only between sites with like neighbours, and to about 0.03 electron. A positive imbalance makes Vzz more positive, but uneven p orbitals, which aren't counted, often outweigh it.", "The remaining notes are on the crystal's structure and ground state.", "The crystal's relaxation began in space group P2_1/c with 20 atoms in the primitive cell, and ended within 0.03 Å of the higher symmetry of space group C2/m.", "The crystal has moments on Ru, which has no U, and in our tests on such compounds the gap in r²SCAN+U was typically a third of HSE06's.", "The ground state leaves out spin–orbit coupling, which is strong on Ru, and can change or remove the moments, and with them the order and any gap."]}, "run_times": {"this_property": ["r²SCAN single point (20 atoms, 36 k-points, spin-polarised): 16 s on 4 vCPUs (AMD EPYC).", "r²SCAN single point (20 atoms, 150 k-points, spin-polarised): 11 s on 16 vCPUs (AMD EPYC).", "r²SCAN single point with electric field gradients (20 atoms, 150 k-points, spin-polarised): 16 s on 16 vCPUs (AMD EPYC).", "r²SCAN single point (20 atoms, 150 k-points, spin-polarised): 42 s on 16 vCPUs (AMD EPYC).", "Together these used 19 vCPU-minutes."]}}